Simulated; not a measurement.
{"title": "A matched pair for the selective deposition of HfO₂: HfCl₄, with aniline as the inhibitor, on Cu(111) and on SiOCH", "precursor": "HfCl₄ [hafnium tetrachloride]", "inhibitor": "aniline", "co-reactant": "H₂O [water]", "series": ["Selective deposition: each precursor, after aniline, on two surfaces. The first is bare Cu(111), and the second is methylated amorphous SiO₂ (a model of SiOCH), with 2.8 Si–CH₃ and 1.4 OH per nm²", "Selective deposition: HfCl₄ [hafnium tetrachloride], after each inhibitor, on two surfaces. The first is bare Cu(111), and the second is methylated amorphous SiO₂ (a model of SiOCH), with 2.8 Si–CH₃ and 1.4 OH per nm²", "Selective deposition: HfCl₄ [hafnium tetrachloride], after aniline, on two surfaces. The first is bare Cu(111), and the second is each member in turn"], "method": "Plane-wave PAW DFT, on periodic slabs. Learned potentials quenched any glass and proposed the poses and paths, and r²SCAN+rVV10 refined the lowest, so it gives the structures, bond lengths and charges. The other functionals' energies are single points on those structures, with hybrids only where the slab has a gap. A lower pose or path may exist, and only a few sorts of first reaction were searched. On a layer those were up to three sorts at what is left of the surface, and one attack on the inhibitor.", "known_errors": "Such calculations failed our test of whether they predict a measured selectivity. A kinetic rule, which we fixed beforehand, turned their energies into a call of growth on one surface, on the other, or with no selectivity. It was right for 22 of 50 published cases (44%), where always saying “no selectivity” is right for 25. Of the 25 selective cases it got 6 and had 3 backwards, and it called 9 of the other 25 selective. Where all the functionals agreed it was right for 19 of 38. On 24 further cases it got 11, as does that same guess. This tests the slabs, the energies and that rule together, and says nothing of any one energy's accuracy. The simpler comparisons of rates that are given here weren't tested themselves, and neither they nor the methods' agreement should be read as a forecast of whether or where a film grows. Each surface is one small, ideal patch, which is taken to stay as it is. A rate is that of the most reactive site that was found, however scarce, so a face with few such sites can seem as reactive as one with many. Steps, grain boundaries, dirt, later reactions, the precursor's decomposition in the gas and the growth of nuclei are left out, so a ratio of first steps' rates isn't a film's selectivity. This method's transition states missed our check against measurements: r²SCAN+rVV10 put 18 of 19, mostly of small molecules on silicon and metals, lower against the gas than experiments do, and was off by 0.38 eV on average (76% of their mean size, or 3.7 decades in a rate at 250 °C), and rev-vdW-DF2 by 0.30 eV (59%). A second check judged r²SCAN+rVV10's mean errors by pass marks that we fixed beforehand. Its measurements are mostly of small molecules, and its desorptions mostly of weakly bound ones, near 200 K. The 55 free-energy barriers to desorption from metals were 22% off, mostly too high, which passes, but is no better than guessing one value for all (rev-vdW-DF2 was 30% off, mostly too low, and misses). Without Au and Ag r²SCAN+rVV10's error is 32%, which would miss. The 31 on bare oxides and graphite were 18% off, which passes (rev-vdW-DF2 was 29% off, and misses). The 20 prefactors of desorption were 1.5 decades off, mostly too high, which only just passes, but is no better than guessing one value for all. The 16 free-energy barriers to a first reaction on metals were 26% off, mostly too low, which misses (rev-vdW-DF2 was 26% off, mostly too low, and misses). The 14 free-energy barriers to a layer's decomposition on metals were 51% off, mostly too high, which misses, and is no better than guessing one value for all (rev-vdW-DF2 was 50% off, and misses). The worst was four times too high, in a perfect layer that left its fragments no free site, and 3 more layers gave no value. The 10 chances that a precursor reacts at a collision were 4.2 decades off, too high in 8, which misses, and is no better than guessing one value for all (rev-vdW-DF2 was 4.0 decades off, too high in 8, and misses). About half of those references are our estimates from the dose that saturates a face, whereas the calculation is for its best site. The 12 chances that H₂ or CH₄ reacts at a collision with a metal were 1.6 decades off, too high in 12, which passes (rev-vdW-DF2 was 1.0 decades off, too high in 10, and passes). The 43 full layers' densities were 27% off, which misses. On metals the outcome was right for 42 of 43 molecules that react on heating, and 18 of 27 that leave whole, which misses. Another 5 of its slowest cases hadn't ended. No rate was checked for a precursor of Mo, Ru or Hf, on a native oxide, or for any precursor on a layer. The SiOCH slab may not be in its lowest form. ", "definitions": "Energies are electronic ones, in eV, with no zero-point term. A binding energy, a top and a reaction energy count from the surface and the molecule apart, and are negative where they lie lower. A reaction's top is its highest saddle, or what stands in for one, and its products may lie higher still. Its barrier is that top above the whole molecule's bound state, as it's given. No barrier was searched between that state and the gas or a path's start, so the desorption barrier is taken as the binding's size. A reaction's values are those of the site where its path was followed, and its product may lie lower at another. A table of the fastest reaction's rates takes each method's own fastest at each temperature. But on a layer each reaction's way in from the gas was followed too, and gives the top where it's the harder step. A layer's loss counts from the intact layer, with any co-reactant apart. It's that of one of the better-held molecules, so a weaker one may go sooner, and the last ones later. A method that has no value for it is given r²SCAN+rVV10's in the fates. Those and the uptakes are a freshly dosed layer's, before any co-reactant. A star marks what is bound to the surface, and ·H a molecule or ligand that has taken up a hydrogen.", "rates": {"about": "Rates are by transition-state theory, from each named method's energies on r²SCAN+rVV10's structures, with a value for each temperature. The spread is the range of the methods' logarithms. rev-vdW-DF2 and optB88-vdW are close kin, so their agreement shows little. Gases are ideal, with their translation, rigid rotation, symmetry number and spin. Calculated vibrations are r²SCAN+rVV10's harmonic ones, of the whole molecule and of the surface's light atoms that it engages. A small imaginary one counts as real, and any under 50 cm⁻¹ is raised to that. Vibrations from the clean face are r²SCAN+rVV10's harmonic ones for the same sort of state without the inhibitor, so they leave out any entropy that crowding takes. Estimated vibrations come from a rule of ours, which turns a gas's rigid motions into soft vibrations and is fitted to calculated ones, so their prefactors are only typical ones. On 919 calculated states, most of them outside that fit, it misses the free energy's thermal part by 12% on average (about 13-fold in a rate at 280 °C), and by far more with bulky ligands, so it's shifted to match a like calculated state where there is one. Every site is taken to cover 0.2 nm², to match the calculated one, to ignore its neighbours and to trap each molecule that strikes it while it's empty. Desorption follows from that by detailed balance. “At once” marks a constant over kT/h, about 10¹³ s⁻¹, where this theory fails and no spread is given. A reaction's rate is how fast an unreacted site is converted for good, if that were its only reaction. A product can fall back until its by-product leaves, or until a further step uses it up, which is assumed to take a second. Only the time that a site spends unreacted is counted, so a rate can exceed that step's. A layer's group that leaves as a molecule counts as lost only once it's in the gas. An H atom that splits off an arriving molecule on a metal is assumed not to return. The rate includes the wait for a molecule, so it can't exceed the collisions, and methods that all reach that limit may still differ on the barrier. Tunnelling, other conformers and a weakly bound molecule's free gliding are left out, so the spread isn't the whole error. These are single steps on an ideal face, and not rates of growth.", "celsius": [150, 250, 350], "pressures_Pa": {"precursor": 10, "inhibitor": 100, "co-reactant": 100}}, "surfaces": {"Cu(111)": {"is": "bare Cu(111)", "work_function_eV": {"r²SCAN+rVV10": 4.93}}, "SiOCH": {"is": "methylated amorphous SiO₂ (a model of SiOCH), with 2.8 Si–CH₃ and 1.4 OH per nm²", "note": "This is one patch of 1.5 nm² of one glass, whose sites differ from each other and from other patches'. It has strained small rings, and hollows about 5 Å deep. Its methyls are all on top, where a real low-k film also has them inside, and often pores.", "slab's_band_edges_from_the_vacuum_eV": {"r²SCAN+rVV10": {"highest_filled": -7.73, "lowest_empty": -1.43}, "HSE06-D3(BJ)": {"highest_filled": -8.57, "lowest_empty": -1.24}}}}, "precursor_on_the_clean_surfaces": {"Cu(111)": {"cell": "0.88 nm², 64 atoms before the gas, 4×4 k-points and 510 eV", "whole_molecule": {"held_by": "4 bonds between its Hf and the face's Cu and 3 bonds between its Cl and the face's Cu", "shortest_distances_Å": {"its Hf to the face's Cu": 2.51, "its Cl to the face's Cu": 2.43}, "its_most_stretched_bond": "Hf–Cl, by 8%", "bader_charge_of_the_bound_molecule_e": -0.3, "binding_energy_eV": {"r²SCAN+rVV10": -1.24, "rev-vdW-DF2": -0.72, "optB88-vdW": -0.78, "spread": "0.52 eV (42%)"}, "vibrations": "calculated", "desorption": {"log10_prefactor_per_second_at_250_C": 16.5, "log10_rate_constant_per_second": {"r²SCAN+rVV10": [3.0, 5.6, 7.4], "rev-vdW-DF2": [9.2, 10.6, 11.6], "optB88-vdW": [8.5, 10.1, 11.1], "spread": [6.2, 5.0, 4.2]}}}, "fastest_reaction_by_r²SCAN+rVV10_at_250_C": {"equation": "HfCl₄ → HfCl₃* + Cl*", "doubts": ["Some of these results are doubtful; see the notes after them."], "sort": "scission of its Hf–Cl bond", "lengths_at_its_top_Å": {"Hf–Cl, parting": 2.95}, "bader_charge_of_the_gas's_atoms_at_its_end_e": -0.21, "reaction_energy_eV": {"r²SCAN+rVV10": -1.19, "rev-vdW-DF2": -0.71, "optB88-vdW": -0.77, "spread": "0.48 eV (40%)"}, "vibrations": "calculated", "log10_prefactor_per_second_at_250_C": 12.8, "notes_on_the_results": {"doubts": ["By r²SCAN+rVV10 at 250 °C its product mostly falls back, so its rate rests on the assumed further step, and would be higher if that is quicker, as when its parts move apart on the metal or one of them desorbs."]}}}, "SiOCH": {"cell": "1.45 nm², 109 atoms before the gas, 1×1 k-points and 540 eV", "whole_molecule": {"held_by": "2 bonds between its Hf and the face's O and 1 hydrogen bond between its Cl and the face's H", "shortest_distances_Å": {"its Hf to the face's O": 2.38, "its Cl to the face's H": 2.38}, "its_most_stretched_bond": "Hf–Cl, by 6%", "bader_charge_of_the_bound_molecule_e": -0.06, "binding_energy_eV": {"r²SCAN+rVV10": -0.98, "rev-vdW-DF2": -0.8, "optB88-vdW": -1.02, "HSE06-D3(BJ)": -1.08, "ωB97M-V": -1.1, "spread": "0.30 eV (31%)"}, "vibrations": "calculated", "desorption": {"log10_prefactor_per_second_at_250_C": 16.8, "log10_rate_constant_per_second": {"r²SCAN+rVV10": [6.3, 8.3, 9.6], "rev-vdW-DF2": [8.4, 10.0, 11.1], "optB88-vdW": [5.8, 7.9, 9.3], "HSE06-D3(BJ)": [7.3, 8.8], "ωB97M-V": [4.9, 7.2, 8.7]}}}, "fastest_reaction_by_r²SCAN+rVV10_at_250_C": {"equation": "O–H* + HfCl₄ → O–HfCl₃* + HCl", "sort": "exchange of its Cl with the face's O–H", "lengths_at_its_top_Å": {"O–H, parting": 1.35, "H–Cl, forming": 1.45, "Hf–O, forming": 2.02}, "reaction_energy_with_the_by_product_in_the_gas_eV": {"r²SCAN+rVV10": -0.18, "rev-vdW-DF2": -0.17, "optB88-vdW": -0.29, "HSE06-D3(BJ)": -0.32, "ωB97M-V": -0.25, "spread": "0.15 eV (83%)"}, "the_same_with_the_product_settled_to_a_lower_form_which_the_rates_do_not_use_eV": {"r²SCAN+rVV10": -0.28, "rev-vdW-DF2": -0.26, "optB88-vdW": -0.42, "HSE06-D3(BJ)": -0.46, "ωB97M-V": -0.36, "spread": "0.20 eV (71%)"}, "desorption_barrier_of_the_by_product_eV": {"r²SCAN+rVV10": 0.34, "rev-vdW-DF2": 0.27, "optB88-vdW": 0.37, "HSE06-D3(BJ)": 0.33, "ωB97M-V": 0.35, "spread": "0.10 eV (29%)"}, "vibrations": "calculated", "log10_prefactor_per_second_at_250_C": 12.4}}}, "inhibitor_on_the_clean_surfaces": {"Cu(111)": {"cell": "0.88 nm², 64 atoms before the gas, 4×4 k-points and 510 eV", "whole_molecule": {"held_by": "1 bond between its N and the face's Cu", "shortest_distances_Å": {"its N to the face's Cu": 2.21}, "bader_charge_of_the_bound_molecule_e": 0.06, "binding_energy_eV": {"r²SCAN+rVV10": -1.18, "rev-vdW-DF2": -0.86, "optB88-vdW": -0.96, "spread": "0.32 eV (27%)"}, "vibrations": "calculated", "desorption": {"log10_prefactor_per_second_at_250_C": 17.2, "log10_rate_constant_per_second": {"r²SCAN+rVV10": [4.3, 6.8, 8.4], "rev-vdW-DF2": [8.1, 9.8, 11.0], "optB88-vdW": [6.9, 8.9, 10.2], "spread": [3.8, 3.0, 2.6]}}}, "fastest_reaction_by_r²SCAN+rVV10_at_250_C": {"equation": "aniline → NHPh* + H*, by N–H scission", "doubts": ["Some of these results are doubtful; see the notes after them."], "sort": "scission of its N–H bond", "lengths_at_its_top_Å": {"N–H, parting": 1.62}, "bader_charge_of_the_gas's_atoms_at_its_end_e": -0.78, "vibrations": "calculated", "log10_prefactor_per_second_at_250_C": 12.5, "notes_on_the_results": {"doubts": ["By r²SCAN+rVV10 at 250 °C its H could return within a second, so its rate holds only if that H is carried off.", "Its reaction energy is that of a lower form of the product, to which no way was calculated."]}}, "other_reactions": [{"equation": "aniline → C₆H₆N* + H*, by C–H scission"}]}, "SiOCH": {"cell": "1.45 nm², 109 atoms before the gas, 1×1 k-points and 540 eV", "whole_molecule": {"held_by": "1 hydrogen bond between its N and the face's H and 1 hydrogen bond between its H and the face's O", "shortest_distances_Å": {"its N to the face's H": 1.87, "its H to the face's O": 2.24}, "bader_charge_of_the_bound_molecule_e": 0.06, "binding_energy_eV": {"r²SCAN+rVV10": -0.93, "rev-vdW-DF2": -0.91, "optB88-vdW": -1.13, "HSE06-D3(BJ)": -1.05, "ωB97M-V": -0.98, "spread": "0.22 eV (24%)"}, "vibrations": "calculated", "desorption": {"log10_prefactor_per_second_at_250_C": 17.6, "log10_rate_constant_per_second": {"r²SCAN+rVV10": [7.8, 9.7, 10.9], "rev-vdW-DF2": [8.1, 9.9, 11.1], "optB88-vdW": [5.4, 7.8, 9.3], "HSE06-D3(BJ)": [6.3, 8.5, 9.9], "ωB97M-V": [7.2, 9.2, 10.5], "spread": [2.7, 2.1, 1.8]}}}, "fastest_reaction_by_r²SCAN+rVV10_at_250_C": {"equation": "aniline → NHPh* + H*, by N–H scission, opening one of the face's Si–O bonds", "doubts": ["Some of these results are doubtful; see the notes after them."], "sort": "scission of its N–H bond", "lengths_at_its_top_Å": {"N–H, parting": 1.48, "O–Si, parting": 1.95, "H–O, forming": 1.08, "N–Si, forming": 1.84}, "bader_charge_of_the_gas's_atoms_at_its_end_e": -0.11, "vibrations": "calculated", "log10_prefactor_per_second_at_250_C": 12.2, "notes_on_the_results": {"doubts": ["By r²SCAN+rVV10 at 250 °C its product mostly falls back, so its rate rests on the assumed further step, and would be higher if that is quicker."]}}, "other_reactions": [{"equation": "OH* + aniline → NHPh* + H₂O", "r²SCAN+rVV10": {"reaction_energy_with_the_by_product_in_the_gas_eV": 0.24}}]}}, "inhibitor_layers": {"Cu(111)": {"form": "a layer of C₆H₆N from aniline, held by N–Cu bonds (aniline → C₆H₆N* + ½ H₂)", "height_Å": 6.4, "bonds_to_the_face": {"N–Cu": {"for_each_molecule": 2.0, "mean_Å": 2.04}}, "share_of_the_face_hidden_from_above": 1.0, "widest_opening_from_above_Å": 0.1, "widest_opening_with_one_missing_Å": 1.8, "energy_of_adding_the_first_eV": {"r²SCAN+rVV10": -0.46, "rev-vdW-DF2": -0.1, "optB88-vdW": -0.18, "spread": "0.36 eV (78%)"}, "loss_by_H₂O": {"equation": "C₆H₆N* + H₂O → aniline + OH*", "doubts": ["Some of these results are doubtful; see the notes after them."], "reaction_energy_with_the_by_product_in_the_gas_eV": {"r²SCAN+rVV10": 0.24, "rev-vdW-DF2": 0.18, "optB88-vdW": 0.34, "spread": "0.16 eV (67%)"}, "the_same_with_the_product_settled_to_a_lower_form_which_the_rates_do_not_use_eV": {"r²SCAN+rVV10": 0.1, "rev-vdW-DF2": 0.03, "optB88-vdW": 0.17, "spread": "0.14 eV (140%)"}, "vibrations": "calculated", "log10_rate_per_molecule_per_second": {"r²SCAN+rVV10": [0.7, 0.9, 1.0], "rev-vdW-DF2": [-0.9, -0.4, 0.0], "optB88-vdW": [-0.5, 0.0, 0.3], "spread": [1.6, 1.3, 1.0]}, "notes_on_the_results": {"doubts": ["The layer is crowded, in that its weakest molecule gains 0.6 eV less than a lone one in r²SCAN+rVV10. Any one molecule's loss can relieve that, so a fast loss may only thin the layer."]}}, "notes_on_the_results": {"doubts": ["At 200 °C, with the inhibitor at 100 Pa and what it gives off at 0.1 Pa, this layer's free energy is about 1.2 eV a cell above that of the clean face, by r²SCAN+rVV10 and a lone molecule's thermal terms. So it would fill only with more of the inhibitor, or less of that gas."]}}, "SiOCH": {"form": "a layer of C₆H₆N and H from aniline, held by N–Si bonds, in which each molecule has opened one of the face's own bonds (aniline → C₆H₆N* + H*)", "doubts": ["Some of these results are doubtful; see the notes after them."], "height_Å": 5.3, "bonds_to_the_face": {"N–Si": {"for_each_molecule": 1.0, "mean_Å": 1.73}}, "hydrogen_bonds": {"the face's O–H to its N": {"for_each_molecule": 0.2, "mean_Å": 1.81}}, "share_of_the_face_hidden_from_above": 0.88, "widest_opening_from_above_Å": 2.2, "widest_opening_with_one_missing_Å": 3.1, "face's_protons_left_in_the_cell": {"O–H": 8}, "energy_of_adding_the_first_eV": {"r²SCAN+rVV10": -0.95, "rev-vdW-DF2": -0.88, "optB88-vdW": -1.04, "HSE06-D3(BJ)": -1.04, "ωB97M-V": -0.98, "spread": "0.16 eV (17%)"}, "notes_on_the_results": {"doubts": ["By r²SCAN+rVV10 this form wouldn't be taken up in 100 s at 100 Pa and then stay for a second, between 100 and 300 °C, so the layer may not form.", "Its first molecule's energy is -0.95 eV in r²SCAN+rVV10, where the separate calculation of its reactions on the clean face gave -0.54, at another site or in another pose or cell.", "The layer with a hole lies 0.5 eV above the best packing of as many molecules, and one of its face's atoms is 3.3 Å from its place on the clean face. So the hole may be more reactive than a site that was never filled."]}}}, "precursor_on_a_full_layer": {"SiOCH": "It wasn't calculated, since this layer isn't shown to stay at any of these temperatures, by any of the methods."}, "precursor_on_a_layer_with_one_molecule_missing": {"Cu(111)": {"note": "These take the layer as given, though r²SCAN+rVV10 doesn't show it to stay at 350 °C.", "not_searched": ["The products of scission of its Hf–Cl bond didn't keep their bonds as DFT relaxed them."], "whole_molecule": {"held_by": "no bond or hydrogen bond, going by distances", "shortest_distances_Å": {"its Hf to an inhibitor's H": 3.23}, "height_of_its_Hf_above_the_undisturbed_layer's_highest_heavy_atom_Å": 3.1, "bader_charge_of_the_bound_molecule_e": -0.01, "binding_energy_eV": {"r²SCAN+rVV10": -0.38, "rev-vdW-DF2": -0.32, "optB88-vdW": -0.5, "spread": "0.18 eV (47%)"}, "vibrations": "estimated", "desorption": {"log10_rate_constant_per_second": {"r²SCAN+rVV10": ["at once", "at once", "at once"], "rev-vdW-DF2": ["at once", "at once", "at once"], "optB88-vdW": [11.8, 12.8, "at once"]}}}}, "SiOCH": "It wasn't calculated, since this layer isn't shown to stay at any of these temperatures, by any of the methods."}, "run_times": {"about": "Measured hours of all the calculations that this pair draws on, most of which other records share. A card is a GPU.", "programs": ["dft", "dft", "PET-MAD-S 1.6.0", "dft-python", "simple-dftd3 1.7"], "r²SCAN+rVV10": {"core_hours": 784.91}, "rev-vdW-DF2": {"core_hours": 158.68}, "optB88-vdW": {"core_hours": 158.72}, "HSE06-D3(BJ)": {"core_hours": 0.24, "card_hours": 0.1}, "ωB97M-V": {"core_hours": 0.55, "card_hours": 0.21}, "searches, and other runs": {"core_hours": 706.0, "card_hours": 0.19}}}